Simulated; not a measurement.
{"formula": "Mg3HgSe4", "space_group": "P-43m", "property": "point defect", "of": {"defect": "La on Hg's site"}, "method": {"name": "r²SCAN+rVV10 supercell at one k-point, searched from several starting structures in PBEsol, corrected for its size, and set against HSE06's band edges", "program": "VASP 6.6.1, with our DFT code for the band edges and the permittivity, and pydefect 0.10.1 for the correction"}, "notes": ["Charges from +1 to −1 were calculated, in a supercell of 48 atoms whose images lie 10.4 Å apart. There, at one mean-value k-point, away from Γ, VASP relaxed nine defect structures with PBEsol, and then, with r²SCAN+rVV10, the best at each charge that the defect held. A relaxation stops, often at its first step in the second functional, once it is predicted to gain under 4 meV more in the first or 8 meV in the second, and that gain is counted. One that runs out of steps may have up to 50 meV left. The size correction (after Kumagai and Oba) uses a static permittivity of 9.2.", "Only the nearest neighbours are listed, so longer bonds may be left out.", "The remaining notes are on the crystal's structure and ground state.", "The gap in r²SCAN+rVV10 is typically 20 to 30% too narrow, by our tests.", "With spin–orbit coupling a gap in r²SCAN+rVV10 is usually too narrow, so it needn't be nearer the real one than the gap without."], "caution": "Some of these results are doubtful; see the notes after them.", "structure": {"cell": {"a": 5.979}, "sites": [["Mg", "3c", 0, 0.5, 0.5], ["Hg", "1a", 0, 0, 0], ["Se", "4e", 0.2575, 0.2575, 0.2575]], "relaxed_in": "r²SCAN+rVV10", "starting_structure": "a calculated one, made by putting other elements into a structure from the Materials Project or the Crystallography Open Database and relaxing it with the learned potential PET-OMat"}, "values": {"stable_charges": null, "transition_levels": null, "formation_energy_with_fermi_level_at_valence_band_top_eV": null, "formation_energy_with_fermi_level_in_mid_gap_eV": null}, "ground_state": {"method": "r²SCAN+rVV10", "program": "our DFT code", "energy_above_hull_meV_per_atom": 31, "magnetic_order": "none"}, "notes_on_the_results": {"notes": ["The band edges are HSE06's, by our DFT code, 2.3 eV apart. Aligned by the mean electrostatic potential, HSE06's valence-band top lies 0.31 eV below r²SCAN+rVV10's, and its conduction-band bottom 0.19 eV above r²SCAN+rVV10's, whose gap is 1.83 eV with the supercell's settings. These values leave out spin–orbit coupling, which narrows the ground state's gap by 0.12 eV. Unless it is said below, a deep level stays put while those edges move, so its depth changes by that edge's shift.", "The defect's levels aren't settled, since at a charge of −1 the whole cell rearranged. Started from the same rearrangement, the perfect supercell gains nothing that matters in PBEsol, so the rearrangement is the defect's own, and reaches too far for this cell.", "The study goes on without counting those runs of the defect, so none of the numbers below is settled. That leaves no calculated state at a charge of −1, though one there may be stable. It may lie far lower, so any formation energy below may be far too high, and any charge beyond those that were calculated is a guess. As the Fermi level rises through the gap, the defect's charge goes from +1 to 0. (+1/0) is shallow: no deeper state of its electron was found, and a hydrogen-like model with a calculated band mass of 0.18 free-electron masses binds it by roughly 0.029 eV.", "At a charge of +1, it has 4 Se at 2.86 Å, where Hg had 4 Se at 2.67 Å.", "Formation energy, not settled: 1.31 eV with the Fermi level in mid-gap (0.15 eV at the valence-band top and 2.45 eV at the conduction-band bottom), under the conditions of growth that favour the defect most, with chemical potentials, counted from the elements at 0 K, of −5.13 eV for La and 0.00 eV for Hg, in equilibrium with elemental Hg, solid HgSe from the Materials Project and solid La₁₀Se₁₉ from the Materials Project. These energies put the crystal 31 meV per atom above its competing phases of other formulas, so it is taken as level with them, which narrows the chemical potentials' range or fixes them.", "At a charge of −1 at least one starting structure didn't settle, or rearranged the whole cell, and is left out. Where La has a partly filled d or f shell, its levels are less sure, since r²SCAN misplaces such a shell. At a charge of −1 the extra electrons spread widely from each of the search's usual starting structures that settled in PBEsol, whose conduction band lies too low. So three distorted starting structures were relaxed again at a k-point where that band lies 0.24 eV higher. The lowest structure that kept those electrons localised is the best at that charge back at the usual k-point, but its distortion reaches too far for this cell. A DX centre isn't ruled out.", "These further numbers aren't settled. A state at a charge of −1 isn't counted, since the whole cell rearranged. If it is counted, then by r²SCAN+rVV10's own states, at +1 and −1, the uncounted state at a charge of −1 misses being stable by 0.71 eV.", "Another form of this crystal is 1 meV per atom lower, so this one may be unstable to a distortion that this supercell can't hold."], "on_the_method": {"known_error": "Twenty donors' levels were 0.15 eV from measured ones on average, but the seven deeper than 0.1 eV were 0.4 off and the worst 1.4; formation energies were 0.5 eV off for Schottky and Frenkel pairs, nearly all in halides, and a like calculation of neutral oxygen vacancies was 0.8 eV off."}}, "run_times": {"this_property": ["Our DFT code, r²SCAN single point, 2 runs (8 atoms): 7 s (54 k-points) and 8 s (256 k-points) on 4 vCPUs.", "Our DFT code, r²SCAN single point with band energies, 2 runs (8 atoms, 54 k-points): 6 s (bands at 2 k-points) and 9 s (bands at 19 k-points) on 4 vCPUs.", "Our DFT code, HSE06 single point (8 atoms, 54 k-points): 16 s on 16 vCPUs (AMD EPYC).", "Our DFT code, r²SCAN single point with band energies (8 atoms, 5×5×5 k-mesh, bands at 4 k-points): 8 s on 4 vCPUs (Intel Xeon 6975P-C).", "Our DFT code, r²SCAN DFPT Γ-point phonons, permittivity and Born charges with their ground state (8 atoms, 5×5×5 k-mesh, further k-points of its own for the field's response): 93 s on 4 vCPUs (Intel Xeon 6975P-C).", "pydefect, finite-size charge corrections, 18 runs: 2 to 3 s each on 4 vCPUs (AMD EPYC), summing to 52 s.", "Its runs, timed or not, include those on the perfect crystal, and any on an element, but not those behind its hull of competing phases."]}}